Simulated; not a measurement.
{"formula": "TlDySe2", "space_group": "R-3m", "property": "Seebeck coefficient against doping and temperature", "of": {"carriers": "holes"}, "method": {"name": "Boltzmann equation at a constant relaxation time, on HSE06's bands without spin–orbit coupling, as our own script fitted them to its levels and r²SCAN's", "program": "Our DFT code and BoltzTraP2 26.3.1", "known_error": "In our only tests with gaps over 1 eV in r²SCAN, on three oxides and TiCoSb, whose gaps reach 2.2 eV, it fell short of all 14 measured coefficients, typically by a third. Those tests were with spin–orbit coupling."}, "notes": ["Each mass is that of one parabolic band with as many holes and the same conductivity or Seebeck coefficient.", "The values without an axis are for grains of all orientations side by side.", "While one sign of carrier conducts, the coefficient depends on how the relaxation time changes with energy, and not on its length. The second set of values has scattering in proportion to the density of states, which in doped crystals missed measurements by more, nearly always falling short, and sometimes had the wrong sign.", "The highest power factor is sought among the dopings of 10¹⁷ to 10²¹ per cm³ that give the coefficient the carriers' own sign, and leave the Fermi level within 0.5 eV of the gap.", "Doping only moves the Fermi level in the static crystal's bands, which is crude at 10²¹ per cm³. Phonon drag and polarons are left out, and whether the crystal can be so doped or so heated isn't calculated.", "The remaining notes are on the crystal's structure and ground state.", "Dy is calculated as trivalent, with its 4f electrons held in the core, so their moment and levels are left out. Its PAW file is pslibrary's, regenerated with an added f projector that was set by agreement with VASP.", "The gap in r²SCAN+rVV10 is typically 20 to 30% too narrow, by our tests.", "The ground state's values with spin–orbit coupling are our DFT code's without it, plus the changes that VASP finds in r²SCAN, since our DFT code can't add it with our PAW files that hold 4f electrons in the core."], "caution": "Some of these results are doubtful; see the notes after them.", "structure": {"cell": {"a": 4.127, "c": 23.085}, "sites": [["Tl", "3a", 0, 0, 0], ["Dy", "3b", 0, 0, 0.5], ["Se", "6c", 0, 0, 0.2353]], "relaxed_in": "r²SCAN+rVV10", "starting_structure": "a calculated one from the Materials Project"}, "values": {"net_doping_per_cm3": [1e+18, 1e+19, 1e+20, 1e+21], "seebeck_coefficient_microvolt_per_K": {"300 K": [330, 149, 42, null], "600 K": [422, 231, 83, null], "900 K": [479, 285, 120, null]}, "seebeck_coefficient_with_scattering_by_density_of_states_microvolt_per_K": {"300 K": [282, 108, 19, null], "600 K": [368, 179, 42, null], "900 K": [420, 227, 67, null]}, "seebeck_coefficient_by_axis_microvolt_per_K": {"a": {"300 K": [332, 151, 45, null], "600 K": [426, 235, 88, null], "900 K": [485, 291, 127, null]}, "c": {"300 K": [328, 148, 40, null], "600 K": [419, 228, 79, null], "900 K": [474, 280, 114, null]}}, "conductivity_over_relaxation_time_1e18_per_ohm_m_s": {"300 K": [0.11, 1.1, 8.9, null], "600 K": [0.1, 1.0, 8.6, null], "900 K": [0.095, 0.93, 8.3, null]}, "conductivity_over_relaxation_time_by_axis_1e18_per_ohm_m_s": {"a": {"300 K": [0.069, 0.67, 5.9, null], "600 K": [0.065, 0.64, 5.8, null], "900 K": [0.062, 0.61, 5.7, null]}, "c": {"300 K": [0.19, 1.8, 15, null], "600 K": [0.17, 1.7, 14, null], "900 K": [0.16, 1.6, 14, null]}}, "undoped_seebeck_coefficient_microvolt_per_K": {"900 K": 354}, "undoped_seebeck_coefficient_with_scattering_by_density_of_states_microvolt_per_K": {"900 K": 925}, "undoped_seebeck_coefficient_by_axis_microvolt_per_K": {"a": {"900 K": 3}, "c": {"900 K": 791}}, "undoped_conductivity_over_relaxation_time_1e18_per_ohm_m_s": {"900 K": 0.00026}, "undoped_conductivity_over_relaxation_time_by_axis_1e18_per_ohm_m_s": {"a": {"900 K": 0.00022}, "c": {"900 K": 0.00035}}, "undoped_carriers_of_each_sign_per_cm3": {"900 K": 2000000000000000.0}, "fermi_level_below_the_valence_band_top_eV": {"300 K": [-0.03, 0.05, 0.25, null], "600 K": [-0.12, 0.01, 0.24, null], "900 K": [-0.24, -0.05, 0.22, null]}, "conductivity_mass_in_electron_masses": {"300 K": [0.26, 0.27, 0.32, null], "600 K": [0.28, 0.28, 0.33, null], "900 K": [0.3, 0.3, 0.34, null]}, "seebeck_mass_in_electron_masses": {"300 K": [0.28, 0.28, 0.31, null], "600 K": [0.29, 0.29, 0.31, null], "900 K": [0.3, 0.3, 0.32, null]}, "highest_power_factor_over_relaxation_time_1e10_W_per_m_K2_s": {"300 K": 2.4, "600 K": 6.5, "900 K": 12}, "doping_at_that_power_factor_per_cm3": {"300 K": 1e+19, "600 K": 4e+19, "900 K": 8e+19}, "seebeck_coefficient_at_that_power_factor_microvolt_per_K": {"300 K": 136, "600 K": 135, "900 K": 131}, "gap_of_these_bands_eV": 1.7}, "ground_state": {"method": "r²SCAN+rVV10", "program": "our DFT code", "energy_above_hull_meV_per_atom": 0, "magnetic_order_without_4f_moments": "none"}, "notes_on_the_results": {"notes": ["The bands are r²SCAN's, corrected by a fit to HSE06's own levels at 58 k-points. Near the edges the fit misses a point that is left out of it by about 6 meV, on average.", "The bands have a gap of 1.70 eV, against a gap of 1.47 eV in r²SCAN. The 4f electrons of Dy are held in the core. That leaves out their moments, which would scatter the carriers, and their levels, which may lie in the gap and trap them.", "Within 0.3 eV of their top, the valence bands have maxima at the zone-boundary point k = (0, 0, 1.5) (one valley). Here k is in the reciprocal axes of the conventional cell. Valleys with a barrier of under 15 meV between them count as one. Where two bands cross, the interpolation can make the crossing look like a valley.", "These bands leave out spin–orbit coupling, which our DFT code can't give with the PAW files that we made to hold 4f in the core. It would change the coefficient wherever it splits or moves a band's edge. In VASP's r²SCAN, the bands have a gap of 1.40 eV with it, and a gap of 1.49 eV without.", "The sums count the calculated bands' states within 1.2 eV of the band edges, with BoltzTraP2's limit on the Fermi function's argument (fd._FD_XMAX) set to 60. For the second set, our script finds the mean squared velocity at each energy in bins of 0.005 meV, on up to eight randomly shifted k-meshes.", "BoltzTraP2 interpolated the bands from 422 k-points that symmetry leaves distinct, and misses further points near the edges by about 1 meV. As a check, the sums were repeated with those further points in the interpolation, with other random shifts. That changes the given tables of Seebeck coefficients and conductivities by 1% or less, with a coefficient's size taken as at least 86 μV/K and at most 500.", "The undoped values hang on the gap, and the coefficient above all on the assumption that electrons and holes have the same relaxation time. At 900 K they hold only for a perfect crystal, since a real one's defects can outnumber so few carriers. At 300 and 600 K so few carriers cross the gap that they aren't given.", "A null Seebeck coefficient at one doping is where the Fermi level would lie over 0.5 eV beyond the gap, which wasn't calculated."]}, "run_times": {"this_property": ["Our DFT code, r²SCAN single point, 2 runs (4 atoms): 5 s (100 k-points) and 6 s (392 k-points) on 4 vCPUs (AMD EPYC).", "Our DFT code, r²SCAN single point with band energies, 9 runs (4 atoms, 100 k-points): from 4 s (bands at 8 k-points) to 11 s (bands at 257 k-points) on 4 vCPUs, summing to 64 s.", "Gaussian-process model of a hybrid's correction to the bands, 3 runs: 1 s each on 4 vCPUs (AMD EPYC), summing to 3 s.", "Our DFT code, HSE06 single point with band energies, 2 runs (4 atoms, 64 k-points, light settings): 85 s (bands at 28 k-points) and 88 s (bands at 20 k-points) on 16 vCPUs (Intel Xeon).", "BoltzTraP2, band interpolation and Boltzmann transport, 2 runs (4 atoms, 4 bands): 8 s (422 irreducible k-points) and 8 s (462 irreducible k-points) on 4 vCPUs (Intel Xeon).", "BoltzTraP2, band interpolation and search for valleys (4 atoms, 4 bands, 422 irreducible k-points): 3 s on 4 vCPUs (AMD EPYC).", "Together these used 53 vCPU-minutes."]}}